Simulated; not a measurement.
{"formula": "Sc4Zn2GaAl", "space_group": "R-3m", "property": "electric field gradients and quadrupole couplings", "method": {"name": "r²SCAN", "program": "dft", "known_error": "In our tests on 74 crystals, 83 quadrupole couplings of various elements lay typically 10% from the measured ones, and within 25% four times in five, though small ones can be far off."}, "notes": ["The gradients are for atoms at rest. Vzz is the tensor's principal value of largest size. A coupling is the size of eQVzz/h, for the isotope's tabulated quadrupole moment Q (Stone, IAEA, INDC(NDS)-0833, 2021). A site's number counts its element's sites in the structure's order."], "caution": "Some of these results are doubtful; see the notes after them.", "structure": {"cell": {"a": 4.725, "c": 23.191}, "sites": [["Sc", "6c", 0, 0, 0.123], ["Sc", "6c", 0, 0, 0.3734], ["Zn", "6c", 0, 0, 0.2457], ["Ga", "3a", 0, 0, 0], ["Al", "3b", 0, 0, 0.5]], "relaxed_in": "r²SCAN", "starting_structure": "a calculated one from the Alexandria database"}, "values": {"sites": {"Sc1": {"Vzz_1e21_V_per_m2": -0.13, "asymmetry": 0.0, "isotope": "45Sc", "quadrupole_coupling_size_MHz": 0.709, "highest_NQR_line_MHz": 0.152}, "Sc2": {"Vzz_1e21_V_per_m2": 0.04, "asymmetry": 0.0, "isotope": "45Sc", "quadrupole_coupling_size_MHz": 0.231, "highest_NQR_line_MHz": 0.049}, "Zn": {"Vzz_1e21_V_per_m2": 0.09, "asymmetry": 0.0, "isotope": "67Zn", "quadrupole_coupling_size_MHz": 0.277, "highest_NQR_line_MHz": 0.083}, "Ga": {"Vzz_1e21_V_per_m2": 0.08, "asymmetry": 0.0, "isotope": "69Ga", "quadrupole_coupling_size_MHz": 0.346, "highest_NQR_line_MHz": 0.173}, "Al": {"Vzz_1e21_V_per_m2": -0.08, "asymmetry": 0.0, "Vzz_axis": "along c (towards a neighbouring Sc)", "isotope": "27Al", "quadrupole_coupling_size_MHz": 0.281, "highest_NQR_line_MHz": 0.084}}}, "ground_state": {"method": "r²SCAN", "program": "dft", "energy_above_hull_meV_per_atom": 0, "magnetic_order": "none"}, "notes_on_the_results": {"notes": ["By Löwdin's projections, Al's p orbital along the axis of Vzz holds 1.01 electrons, and the two across it 1.01 each on average. These counts move charge from anions to cations, so they compare only between sites with like neighbours, and to about 0.03 electron. In our tests an imbalance of under 0.2 electron followed the gradient poorly.", "At Sc1, Sc2, Zn and Ga, a coarser mesh of k-points may change the gradient by up to a quarter, or by 0.04 × 10²¹ V/m² where it is small."]}, "run_times": {"this_property": ["r²SCAN single point with electric field gradients, 2 runs (8 atoms): 9 s (1,372 k-points) and 13 s (2,916 k-points) on 16 vCPUs (AMD EPYC).", "r²SCAN single point (8 atoms, 784 k-points): 19 s on 4 vCPUs (AMD EPYC).", "Together these used 7.1 vCPU-minutes."]}}